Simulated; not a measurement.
{"material": "amorphous SiO₂/largely crystalline HfO₂ with an oxide layer of 50% Be and 50% Tm", "family": "dipole layers between amorphous silica and largely crystalline hafnia", "design": {"dopant": "Be", "codopant": "Tm", "share": 50}, "added_cations_1e14_per_cm2": {"Be": 3.63, "Tm": 3.63}, "method": "Learned potentials made this structure. NEP89 quenched the two films, and PET-MAD relaxed them, and then, with every mass set to 25 u, melted the middle of the stack at 5000 K, held it at 3200 K for 4.5 ps, cooled it to 1400 K in 9 ps and then to 100 K, and relaxed it. r²SCAN in our DFT code at 500 eV (PAW, Γ point, dipole correction) then relaxed it for up to 12 steps, towards 0.12 eV/Å. Atoms tagged 0 stayed where the potentials put them, and those tagged 2 moved as one body. The undoped stacks' and crystalline oxides' values were calculated beforehand in our DFT code, with the same PAW files. A threshold shift is the vacuum step of a blank, which is the same stack with a layer of HfO₂, less this stack's. The learned potential is poor for open 4f shells, so it melted Lu in place of Tm, and only the DFT relaxation tells the two apart. There Tm is trivalent, with its 4f electrons held in the core, so their levels are left out of the gap.", "check_against_measurements": "This method missed its check: for six elements, differences between mean shifts were 0.32 V off, where 0.25 was allowed and predicting no change gives 0.44. That supports a large change's direction, and not its size. The other quantities are unchecked. No measured shift was compared for Be. No measured shift was compared for Tm.", "limits": "There is no silicon channel, gate metal or fixed charge, and the layer was put at the interface by hand. The potentials have no explicit long-range electrostatics. PET-MAD's energies favour large dipoles more than r²SCAN's do, so it probably exaggerates differences between layers. The slab's free faces can set its gap. The melt's height is fixed by an assumed volume for each oxide, which the added thickness mostly repeats.", "note": "This is one small glass. Its step scatters from glass to glass by 0.6 to 1.2 V, depending on the layer, so only the mean of many is a prediction. A state's shares are as our DFT code divides it among the atoms, and another division would give other shares.", "caution": "Some of these results are doubtful; see the notes after them.", "zero_of_the_shifts": "The blank only adds HfO₂ to HfO₂, which should shift nothing, yet its vacuum step lies 0.26 ± 0.05 V from that of the stack with no layer, for an unknown cause. So the zero of these shifts is unsure by about that much, and those from the blank were mostly more negative than the measured ones. This layer's mean shift is negative from the blank and positive from the stack with no layer, so the calculation doesn't show which way it moves a threshold.", "threshold_shift_of_all_cells_V": {"mean": -0.06, "standard_error": 0.083, "cells": 127, "mean_from_the_stack_with_no_layer": 0.203}, "r2SCAN": {"vacuum_step_hafnia_less_silica_eV": -0.37, "slab_gap_eV": 4.45, "highest_filled_state_shares": {"Si": 0.0, "O": 0.95, "Hf": 0.05, "Be": 0.0, "Tm": 0.0}, "lowest_empty_state_shares": {"Si": 0.01, "O": 0.42, "Hf": 0.55, "Be": 0.01, "Tm": 0.01}, "threshold_shift_V": -1.772, "largest_force_left_eV_per_angstrom": 0.106, "dopants": {"Be": {"effective_coordination_number": 3.09, "oxygen_bond_angstrom": 1.567, "share_of_its_oxygens_on_Si": 0.45, "share_of_its_oxygens_on_Hf": 0.45}, "Tm": {"effective_coordination_number": 5.59, "oxygen_bond_angstrom": 2.222, "share_of_its_oxygens_on_Si": 0.5, "share_of_its_oxygens_on_Hf": 0.5}}, "Si_O_Si_bridges": 40, "oxygens_on_one_Si": 16, "O_O_bonds": 0}, "structure_from_the_learned_potentials": {"cell_angstrom": [10.5, 10.5, 28.0], "elements": "Si Si O O O Si O Si Si O O Si O O Si O O O O O O Si O O Si Si Si Si O O O Si O O O O Si O Si O O O O O Si O O O Si O O Si O Si O O Si O O O Si O Si O O O O O Si O Si O Hf O Hf O O O O O O O O O Hf Hf Hf Hf O O O O O O O Hf Hf Hf O O O O O Hf Hf O O O O Hf O Hf O O O Hf O Hf Hf O Hf O O Hf O O O O Hf Hf Hf O Hf O O O O O Hf O Hf O O O O O Be O O Tm Tm O O Be O Be O Tm O O Be Tm", "tags": "110100111011100001001011010000100110001000000011011111000101111100111011111111111121212121222112112221222221222212122122121212212121112121111222111111111111111111", "positions_angstrom": [[10.065, 4.332, 12.357], [5.649, 7.502, 9.388], [6.332, 1.3, 5.058], [4.519, 2.521, 14.271], [5.314, 8.679, 8.266], [4.929, 1.329, 5.912], [4.502, 1.575, 11.844], [7.787, 3.698, 10.443], [9.897, 9.881, 14.001], [9.841, 3.925, 6.786], [4.756, 6.262, 14.733], [9.936, 6.851, 14.24], [0.826, 3.712, 11.5], [1.359, 10.039, 5.305], [8.41, 9.022, 7.253], [3.289, 8.158, 5.485], [5.456, 6.79, 6.282], [8.993, 4.598, 11.156], [3.045, 9.826, 7.498], [9.927, 9.384, 6.824], [4.208, 6.633, 9.925], [8.284, 3.799, 7.247], [2.842, 2.639, 10.078], [0.857, 9.852, 13.251], [10.483, 0.13, 5.95], [4.42, 9.407, 15.212], [7.74, 1.018, 5.833], [6.879, 6.454, 6.976], [4.402, 2.863, 5.992], [0.426, 1.409, 6.82], [9.101, 0.603, 13.266], [3.821, 6.833, 6.264], [3.861, 0.31, 5.222], [8.031, 2.208, 11.112], [6.53, 4.557, 10.871], [8.003, 7.577, 6.648], [0.567, 2.962, 7.212], [3.082, 6.84, 7.743], [1.506, 3.571, 10.024], [7.867, 2.301, 6.819], [8.279, 9.181, 8.845], [9.19, 0.723, 5.079], [6.716, 6.516, 8.595], [3.444, 5.372, 5.638], [4.472, 10.071, 8.271], [1.948, 3.514, 6.637], [6.938, 4.767, 15.848], [4.093, 0.192, 9.71], [2.856, 9.693, 5.868], [2.255, 8.432, 10.688], [9.198, 6.135, 15.432], [3.279, 5.721, 8.882], [9.208, 7.695, 10.908], [7.937, 0.932, 12.156], [8.104, 3.951, 8.839], [0.556, 2.949, 8.83], [3.469, 4.04, 6.588], [5.856, 8.675, 15.451], [7.447, 10.14, 6.615], [6.65, 1.173, 13.132], [5.055, 1.315, 13.337], [2.128, 0.508, 11.363], [2.947, 2.699, 14.779], [2.522, 4.316, 14.833], [3.98, 4.497, 8.093], [5.157, 0.792, 7.446], [1.999, 5.118, 9.658], [6.19, 7.893, 10.799], [3.421, 1.268, 10.725], [7.414, 4.981, 6.551], [9.0, 9.197, 10.314], [7.979, 10.126, 11.202], [7.79, 6.508, 18.875], [0.696, 8.243, 17.323], [6.6, 6.668, 15.198], [6.156, 5.34, 18.808], [7.578, 7.569, 17.122], [8.094, 3.127, 17.444], [4.246, 10.125, 16.717], [0.023, 9.757, 10.388], [5.853, 2.689, 19.276], [9.837, 0.18, 18.464], [2.455, 9.565, 22.933], [1.358, 5.798, 16.863], [2.453, 2.881, 21.407], [2.22, 4.081, 17.345], [5.952, 8.13, 21.413], [9.315, 9.154, 17.353], [4.203, 6.726, 20.927], [5.416, 1.995, 16.968], [9.454, 9.561, 22.938], [7.702, 9.248, 21.12], [2.452, 1.504, 22.88], [6.116, 7.858, 19.322], [2.807, 2.328, 16.37], [4.205, 0.215, 22.505], [2.584, 8.884, 17.457], [2.84, 6.342, 14.466], [2.453, 6.755, 22.883], [0.703, 9.248, 21.117], [0.706, 6.727, 20.926], [7.38, 6.563, 13.491], [0.703, 3.998, 21.115], [5.953, 2.881, 21.408], [7.704, 0.214, 22.506], [2.451, 4.313, 22.934], [7.701, 6.728, 20.927], [2.331, 5.302, 19.107], [4.202, 1.477, 20.924], [7.704, 5.464, 22.506], [0.706, 1.476, 20.922], [9.453, 2.88, 21.407], [9.406, 7.874, 19.177], [5.954, 4.309, 22.936], [5.561, 0.011, 18.971], [4.203, 5.465, 22.508], [7.704, 1.476, 20.923], [5.946, 9.027, 17.664], [0.704, 5.464, 22.505], [9.454, 6.751, 22.88], [0.732, 1.56, 18.787], [4.204, 3.999, 21.119], [0.977, 7.24, 14.418], [9.453, 8.13, 21.411], [0.286, 3.154, 17.401], [4.206, 9.251, 21.116], [9.453, 1.5, 22.876], [10.202, 5.943, 12.82], [2.454, 8.131, 21.41], [4.215, 1.358, 18.422], [0.704, 0.215, 22.503], [4.268, 7.63, 17.53], [4.192, 6.189, 18.89], [9.383, 8.317, 13.631], [5.953, 9.559, 22.942], [2.417, 7.856, 19.229], [9.454, 4.311, 22.934], [2.518, 2.652, 19.096], [6.053, 3.776, 17.4], [7.567, 10.173, 17.373], [0.724, 6.582, 18.657], [5.954, 1.499, 22.875], [7.704, 3.999, 21.117], [5.95, 6.75, 22.882], [2.309, 0.165, 18.362], [9.838, 9.952, 15.587], [9.439, 3.674, 18.288], [4.182, 4.676, 17.414], [9.497, 2.604, 19.409], [7.601, 1.333, 18.741], [8.979, 4.045, 15.636], [2.051, 1.783, 13.81], [4.46, 10.405, 13.943], [3.238, 7.359, 11.161], [3.106, 8.44, 15.271], [1.531, 9.791, 10.517], [9.595, 3.579, 13.673], [7.526, 6.408, 11.494], [9.445, 5.289, 18.54], [2.775, 6.743, 12.49], [1.685, 0.639, 12.915], [0.728, 7.879, 12.099]]}, "structure_after_r2SCAN": {"cell_angstrom": [10.5, 10.5, 28.0], "elements": "Si Si O O O Si O Si Si O O Si O O Si O O O O O O Si O O Si Si Si Si O O O Si O O O O Si O Si O O O O O Si O O O Si O O Si O Si O O Si O O O Si O Si O O O O O Si O Si O Hf O Hf O O O O O O O O O Hf Hf Hf Hf O O O O O O O Hf Hf Hf O O O O O Hf Hf O O O O Hf O Hf O O O Hf O Hf Hf O Hf O O Hf O O O O Hf Hf Hf O Hf O O O O O Hf O Hf O O O O O Be O O Tm Tm O O Be O Be O Tm O O Be Tm", "tags": "110100111011100001001011010000100110001000000011011111000101111100111011111111111121212121222112112221222221222212122122121212212121112121111222111111111111111111", "positions_angstrom": [[10.168, 4.353, 12.265], [5.666, 7.512, 9.392], [6.332, 1.3, 5.058], [4.703, 2.515, 14.161], [5.314, 8.679, 8.266], [4.929, 1.329, 5.912], [4.606, 1.673, 11.729], [7.878, 3.69, 10.441], [10.063, 9.9, 13.893], [9.841, 3.925, 6.786], [4.873, 6.253, 14.606], [10.056, 6.889, 14.134], [0.935, 3.687, 11.468], [1.359, 10.039, 5.305], [8.41, 9.022, 7.253], [3.289, 8.158, 5.485], [5.456, 6.79, 6.282], [9.12, 4.618, 11.046], [3.045, 9.826, 7.498], [9.927, 9.384, 6.824], [4.262, 6.607, 9.906], [8.284, 3.799, 7.247], [2.909, 2.674, 9.963], [0.991, 9.855, 13.104], [10.483, 0.13, 5.95], [4.616, 9.422, 15.017], [7.74, 1.018, 5.833], [6.879, 6.454, 6.976], [4.402, 2.863, 5.992], [0.426, 1.409, 6.82], [9.254, 0.635, 13.199], [3.821, 6.833, 6.264], [3.861, 0.31, 5.222], [8.198, 2.197, 11.037], [6.636, 4.526, 10.946], [8.003, 7.577, 6.648], [0.567, 2.962, 7.212], [3.082, 6.84, 7.743], [1.554, 3.577, 9.975], [7.867, 2.301, 6.819], [8.279, 9.181, 8.845], [9.19, 0.723, 5.079], [6.716, 6.516, 8.595], [3.444, 5.372, 5.638], [4.472, 10.071, 8.271], [1.948, 3.514, 6.637], [7.166, 4.774, 15.684], [4.143, 0.204, 9.696], [2.856, 9.693, 5.868], [2.438, 8.482, 10.654], [9.516, 6.126, 15.394], [3.298, 5.729, 8.88], [9.333, 7.689, 10.825], [8.099, 0.933, 12.083], [8.104, 3.951, 8.839], [0.556, 2.949, 8.83], [3.469, 4.04, 6.588], [6.052, 8.694, 15.221], [7.447, 10.14, 6.615], [6.786, 1.175, 13.001], [5.201, 1.33, 13.19], [2.2, 0.571, 11.278], [3.147, 2.634, 14.689], [2.685, 4.229, 14.796], [3.98, 4.497, 8.093], [5.157, 0.792, 7.446], [1.996, 5.14, 9.62], [6.216, 7.897, 10.802], [3.492, 1.332, 10.658], [7.414, 4.981, 6.551], [9.132, 9.191, 10.247], [8.143, 10.111, 11.164], [8.04, 6.512, 18.65], [0.948, 8.269, 17.154], [6.71, 6.656, 15.08], [6.411, 5.358, 18.619], [7.777, 7.558, 16.897], [8.355, 3.16, 17.308], [4.48, 10.138, 16.515], [0.158, 9.734, 10.235], [6.119, 2.685, 19.066], [10.094, 0.198, 18.292], [2.742, 9.555, 22.707], [1.981, 6.018, 16.541], [2.74, 2.871, 21.181], [2.495, 4.099, 17.098], [6.239, 8.12, 21.187], [9.577, 9.18, 17.196], [4.49, 6.717, 20.701], [5.735, 1.973, 16.766], [9.741, 9.552, 22.712], [7.989, 9.239, 20.894], [2.739, 1.495, 22.654], [6.429, 7.886, 19.104], [3.083, 2.257, 16.287], [4.492, 0.206, 22.279], [2.842, 8.879, 17.266], [2.922, 6.354, 14.521], [2.74, 6.746, 22.657], [0.99, 9.239, 20.891], [0.993, 6.718, 20.7], [7.642, 6.537, 13.446], [0.99, 3.989, 20.889], [6.24, 2.872, 21.182], [7.991, 0.205, 22.28], [2.738, 4.304, 22.708], [7.988, 6.719, 20.701], [2.528, 5.283, 18.861], [4.489, 1.468, 20.698], [7.99, 5.455, 22.28], [0.992, 1.467, 20.696], [9.74, 2.871, 21.181], [9.668, 7.871, 18.962], [6.241, 4.3, 22.71], [5.818, 0.017, 18.747], [4.49, 5.455, 22.282], [7.991, 1.467, 20.697], [6.204, 9.049, 17.451], [0.991, 5.455, 22.279], [9.74, 6.742, 22.654], [1.023, 1.574, 18.574], [4.49, 3.989, 20.893], [1.099, 7.322, 14.241], [9.74, 8.121, 21.185], [0.55, 3.242, 17.162], [4.493, 9.242, 20.89], [9.74, 1.491, 22.65], [10.315, 5.944, 12.732], [2.741, 8.122, 21.184], [4.475, 1.364, 18.199], [0.991, 0.206, 22.277], [4.567, 7.627, 17.329], [4.424, 6.181, 18.676], [9.485, 8.362, 13.564], [6.24, 9.549, 22.716], [2.715, 7.822, 19.016], [9.741, 4.302, 22.708], [2.787, 2.658, 18.894], [6.31, 3.766, 17.23], [7.832, 10.172, 17.153], [0.997, 6.613, 18.447], [6.241, 1.489, 22.649], [7.991, 3.989, 20.891], [6.237, 6.74, 22.656], [2.559, 0.151, 18.174], [10.119, 10.037, 15.47], [9.733, 3.701, 18.093], [4.453, 4.644, 17.253], [9.806, 2.622, 19.188], [7.873, 1.333, 18.52], [9.222, 4.052, 15.519], [2.216, 1.736, 13.752], [4.597, 10.405, 13.74], [3.361, 7.369, 11.174], [3.295, 8.465, 15.119], [1.661, 9.804, 10.457], [9.68, 3.551, 13.533], [7.637, 6.421, 11.424], [9.752, 5.318, 18.285], [2.862, 6.729, 12.454], [1.815, 0.637, 12.822], [0.889, 7.853, 12.01]]}, "notes_on_the_results": {"known_limit": "Where our DFT code holds a lanthanide's 4f shell in the core, it uses pslibrary's PAW files with an added f projector. That projector was set by agreement with VASP, so a repeat in VASP isn't wholly independent. "}, "run_times": ["melt and quench of 2 cells with the learned potential PET-MAD, 64 runs (162 atoms): 2,083 to 5,245 s each on 4 vCPUs (AMD EPYC, Intel Xeon).", "r²SCAN relaxation in our DFT code, 128 runs (162 atoms): 116 to 1,040 s each on 16 vCPUs (AMD EPYC, Intel Xeon).", "HSE06 single point in our DFT code, 4 runs (162 atoms): 441 to 1,067 s each on 16 vCPUs (AMD EPYC, Intel Xeon)."]}